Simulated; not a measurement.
{"formula": "YHO", "space_group": "R-3m", "property": "band gap", "method": {"name": "HSE06, without phonons or spin–orbit coupling, but for the values that name the coupling", "program": "dft", "known_error": "In our tests on crystals other than halides to which it gave 4 to 6 eV, HSE06 missed 14 measured band gaps by 0.4 eV on average, nearly always too narrow, and 28 edges of absorption by as much, either way."}, "notes": ["HSE06's band edges were sought on its k-mesh, at points where the ground state's bands lie at or near their edges, and where its own levels pointed to a narrower gap. So a place that symmetry doesn't fix is usually taken from those bands, and is only rough.", "Coordinates of k are in the reciprocal axes of the conventional cell."], "values": {"band_gap_eV": 4.07, "gap_type": "indirect", "valence_top_at": "near k = (0.2, 0, 1.27)", "conduction_bottom_at": "near k = (0.27, 0.27, 0)", "least_direct_gap_eV": 4.94, "least_direct_gap_at": "near k = (0.22, 0, 1.26)", "band_gap_with_spin_orbit_eV": 4.07}, "measured": ["Measured on YHO (fcc): optical gap 3.6 eV (film, direct allowed transitions, approximate value)."], "structure": {"cell": {"a": 3.762, "c": 18.552}, "sites": [["Y", "6c", 0, 0, 0.2439], ["O", "6c", 0, 0, 0.1189], ["H", "6c", 0, 0, 0.3683]], "relaxed_in": "r²SCAN", "starting_structure": "a calculated one, made by putting other elements into a structure from the Materials Project or the Crystallography Open Database and relaxing it with the learned potential PET-OMat"}, "ground_state": {"method": "r²SCAN", "program": "dft", "energy_above_hull_meV_per_atom": 16, "band_gap_eV": 3.36, "magnetic_order": "none"}, "notes_on_the_results": {"notes": ["Spin–orbit coupling doesn't change the gap in r²SCAN on this structure, and so is taken not to change HSE06's.", "The remaining notes are on the crystal's structure and ground state.", "The crystal lies 16 meV per atom above another structure of this formula, one from OQMD in space group F-43m."]}, "run_times": {"this_property": ["HSE06 single point with band energies (6 atoms, 64 k-points, bands at 4 k-points): 11 s on 16 vCPUs (Intel Xeon).", "r²SCAN+SOC single point with band energies (6 atoms, 108 k-points, with a search for the band edges over many further k-points): 4 s on 16 vCPUs (Intel Xeon).", "Together these used 4.0 vCPU-minutes.", "Of these, the runs added for a study of the band edges with spin–orbit coupling (methods run: r²SCAN+SOC) used 64 vCPU-seconds.", "A calculation may also rest on runs that weren't added for it."]}}